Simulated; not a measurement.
{"material": "amorphous GaLaO₃ on GaN", "family": "amorphous insulators on GaN and silicon carbide", "design": {"channel": "GaN", "host": "Ga", "guest": "La", "share": 0.5, "nitrogen": 0}, "what": "one periodic stack of amorphous GaLaO₃ and GaN(0001), with two interfaces", "formula": "Ga142La22H18N120O75", "method": "Quenched from the melt with the learned potential PET-MAD, and partly relaxed in r²SCAN with the channel's inner planes held. The barriers use this stack's line-up, HSE06 edges for the channel, and dielectric-dependent PBE0 edges for the vibrating glass. The channel is two mirrored halves, whose backs are capped with hydrogen and face each other across a gap.", "check_against_measurements": {"summary": "Barriers for holes were compared with 18 photoemission values from three groups, mostly of simple oxides on GaN. A change of insulator within one group's values was 0.63 eV off, against 1.03 eV for predicting no change, but among the metal oxides alone it was hardly better than predicting no change. Barriers for electrons failed the same check (1.6 eV off, no better than no change), and oxynitrides, the interface's own dipole and the other properties are unchecked.", "properties": {"barrier for holes": {"bar": "missed, with an error in a change of 0.63 eV, where 0.5 was allowed and predicting no change gives 1.03", "least_change_taken_as_resolved": "0.65 eV"}}, "failed": {"barrier for electrons": "an error in a change of 1.63 eV, against a bar of 0.50 and 1.60 for predicting no change"}}, "known_limit": "Against 12 measured cases on GaN and SiC, ten of this method's conduction edges were within about 0.8 eV, as often high as low. MgO's was about 3 eV too low, and that of an oxide of Al and Ti 1.5 eV too high. So a change in the barrier for electrons between insulators was no better than predicting none.", "caveats": ["By our own rule, a cell is partly crystallised if its cations' strongest Bragg peak is over half a perfect crystal's. Glassy ones have 0.15 to 0.4 of it, and some lie between.", "The hybrid's gaps of these glasses can miss those of real films by about 2 eV either way. Silica's is 9.9 eV against a measured 8.9 (Afanas'ev and Stesmans, 2000), and MgO's barriers on GaN are 2.3 eV for holes and 0.1 for electrons, against a measured 1.2 and 2.8 (Supardan and colleagues, 2019)."], "against_photoemission": "This very pair wasn't compared. In the check's Ga₂O₃ on GaN, the insulator's conduction edge over the channel's valence edge is 0.38 eV below one group's measured value, and the barrier for holes is within 0.1 eV of one group's measured value. In the check's La₂O₃ on GaN, the barrier for holes is 0.97 eV below one group's measured value. This design may miss by another amount.", "quench_ps": 13.8, "partly_crystallised": false, "strongest_bragg_peak_of_the_cations": 0.254, "barriers_ev": {"electrons": 1.443, "holes": 0.679}, "r2scan_gap_at_one_k_point_ev": 2.389, "largest_force_left_ev_angstrom": 0.081, "structure_from_learned_potential": {"lattice_angstrom": [[9.567, 5.524, 0.0], [-9.567, 5.524, 0.0], [0.0, 0.0, 47.379]], "sites_fractional": [["Ga", 0.9906, 0.4988, 0.5943], ["Ga", 0.1713, 0.8529, 0.5918], ["Ga", 0.9997, 0.0023, 0.5936], ["Ga", 0.165, 0.3404, 0.5888], ["Ga", 0.3297, 0.6648, 0.5938], ["Ga", 0.3179, 0.1482, 0.5907], ["Ga", 0.4986, 0.4961, 0.5925], ["Ga", 0.6602, 0.8321, 0.5925], ["Ga", 0.4983, 0.9974, 0.5908], ["Ga", 0.655, 0.3271, 0.5901], ["Ga", 0.832, 0.6729, 0.5957], ["Ga", 0.8296, 0.1688, 0.5894], ["N", 0.1619, 0.6717, 0.5826], ["N", 0.3395, 0.9993, 0.5751], ["N", 0.1611, 0.1686, 0.5788], ["N", 0.3347, 0.5036, 0.5782], ["N", 0.4948, 0.829, 0.5789], ["N", 0.4865, 0.3235, 0.5787], ["N", 0.6651, 0.6662, 0.5798], ["N", 0.8309, 0.9992, 0.5792], ["N", 0.6626, 0.1642, 0.5772], ["N", 0.8253, 0.5017, 0.5806], ["N", 0.9963, 0.8353, 0.5792], ["N", 0.9967, 0.339, 0.5774], ["Ga", 0.1662, 0.6674, 0.5387], ["Ga", 0.3343, 0.9998, 0.5355], ["Ga", 0.1656, 0.1663, 0.5371], ["Ga", 0.3347, 0.5014, 0.5371], ["Ga", 0.4994, 0.8325, 0.5375], ["Ga", 0.4978, 0.332, 0.5373], ["Ga", 0.6672, 0.6667, 0.5381], ["Ga", 0.8333, 0.9994, 0.5376], ["Ga", 0.6657, 0.1659, 0.5365], ["Ga", 0.8329, 0.5013, 0.5382], ["Ga", 0.9989, 0.8332, 0.5378], ["Ga", 0.9993, 0.3345, 0.5366], ["N", 0.0, 0.5, 0.5239], ["N", 0.1667, 0.8333, 0.5239], ["N", 0.0, 0.0, 0.5239], ["N", 0.1667, 0.3333, 0.5239], ["N", 0.3333, 0.6667, 0.5239], ["N", 0.3333, 0.1667, 0.5239], ["N", 0.5, 0.5, 0.5239], ["N", 0.6667, 0.8333, 0.5239], ["N", 0.5, 0.0, 0.5239], ["N", 0.6667, 0.3333, 0.5239], ["N", 0.8333, 0.6667, 0.5239], ["N", 0.8333, 0.1667, 0.5239], ["Ga", 0.0, 0.5, 0.4826], ["Ga", 0.1667, 0.8333, 0.4826], ["Ga", 0.0, 0.0, 0.4826], ["Ga", 0.1667, 0.3333, 0.4826], ["Ga", 0.3333, 0.6667, 0.4826], ["Ga", 0.3333, 0.1667, 0.4826], ["Ga", 0.5, 0.5, 0.4826], ["Ga", 0.6667, 0.8333, 0.4826], ["Ga", 0.5, 0.0, 0.4826], ["Ga", 0.6667, 0.3333, 0.4826], ["Ga", 0.8333, 0.6667, 0.4826], ["Ga", 0.8333, 0.1667, 0.4826], ["N", 0.1667, 0.6667, 0.469], ["N", 0.3333, 1.0, 0.469], ["N", 0.1667, 0.1667, 0.469], ["N", 0.3333, 0.5, 0.469], ["N", 0.5, 0.8333, 0.469], ["N", 0.5, 0.3333, 0.469], ["N", 0.6667, 0.6667, 0.469], ["N", 0.8333, 1.0, 0.469], ["N", 0.6667, 0.1667, 0.469], ["N", 0.8333, 0.5, 0.469], ["N", 0.0, 0.8333, 0.469], ["N", 1.0, 0.3333, 0.469], ["Ga", 0.1667, 0.6667, 0.4277], ["Ga", 0.3333, 1.0, 0.4277], ["Ga", 0.1667, 0.1667, 0.4277], ["Ga", 0.3333, 0.5, 0.4277], ["Ga", 0.5, 0.8333, 0.4277], ["Ga", 0.5, 0.3333, 0.4277], ["Ga", 0.6667, 0.6667, 0.4277], ["Ga", 0.8333, 1.0, 0.4277], ["Ga", 0.6667, 0.1667, 0.4277], ["Ga", 0.8333, 0.5, 0.4277], ["Ga", 0.0, 0.8333, 0.4277], ["Ga", 1.0, 0.3333, 0.4277], ["N", 0.0, 0.5, 0.4142], ["N", 0.1667, 0.8333, 0.4142], ["N", 0.0, 0.0, 0.4142], ["N", 0.1667, 0.3333, 0.4142], ["N", 0.3333, 0.6667, 0.4142], ["N", 0.3333, 0.1667, 0.4142], ["N", 0.5, 0.5, 0.4142], ["N", 0.6667, 0.8333, 0.4142], ["N", 0.5, 0.0, 0.4142], ["N", 0.6667, 0.3333, 0.4142], ["N", 0.8333, 0.6667, 0.4142], ["N", 0.8333, 0.1667, 0.4142], ["Ga", 0.0, 0.5, 0.3729], ["Ga", 0.1667, 0.8333, 0.3729], ["Ga", 0.0, 0.0, 0.3729], ["Ga", 0.1667, 0.3333, 0.3729], ["Ga", 0.3333, 0.6667, 0.3729], ["Ga", 0.3333, 0.1667, 0.3729], ["Ga", 0.5, 0.5, 0.3729], ["Ga", 0.6667, 0.8333, 0.3729], ["Ga", 0.5, 0.0, 0.3729], ["Ga", 0.6667, 0.3333, 0.3729], ["Ga", 0.8333, 0.6667, 0.3729], ["Ga", 0.8333, 0.1667, 0.3729], ["N", 0.1667, 0.6667, 0.3594], ["N", 0.3333, 1.0, 0.3594], ["N", 0.1667, 0.1667, 0.3594], ["N", 0.3333, 0.5, 0.3594], ["N", 0.5, 0.8333, 0.3594], ["N", 0.5, 0.3333, 0.3594], ["N", 0.6667, 0.6667, 0.3594], ["N", 0.8333, 1.0, 0.3594], ["N", 0.6667, 0.1667, 0.3594], ["N", 0.8333, 0.5, 0.3594], ["N", 0.0, 0.8333, 0.3594], ["N", 1.0, 0.3333, 0.3594], ["H", 0.3333, 1.0, 0.3379], ["H", 0.1667, 0.1667, 0.3379], ["H", 0.3333, 0.5, 0.3379], ["H", 0.5, 0.8333, 0.3379], ["H", 0.6667, 0.6667, 0.3379], ["H", 0.6667, 0.1667, 0.3379], ["H", 0.8333, 0.5, 0.3379], ["H", 0.0, 0.8333, 0.3379], ["H", 1.0, 0.3333, 0.3379], ["Ga", 0.9971, 0.4982, 0.9987], ["Ga", 0.1701, 0.8271, 0.9993], ["Ga", 0.003, 0.9954, 0.9979], ["Ga", 0.171, 0.335, 0.9971], ["Ga", 0.3377, 0.6633, 0.0022], ["Ga", 0.3359, 0.1644, 0.0014], ["Ga", 0.5016, 0.4955, 0.002], ["Ga", 0.6705, 0.8307, 0.0009], ["Ga", 0.5049, 0.9985, 0.0017], ["Ga", 0.6629, 0.3261, 0.0042], ["Ga", 0.8346, 0.6674, 0.0016], ["Ga", 0.8402, 0.1679, 0.0002], ["N", 0.1665, 0.6607, 0.0128], ["N", 0.3344, 0.9942, 0.0133], ["N", 0.1669, 0.1665, 0.0119], ["N", 0.3341, 0.4961, 0.014], ["N", 0.5031, 0.831, 0.0145], ["N", 0.4985, 0.3296, 0.0158], ["N", 0.6667, 0.6641, 0.0144], ["N", 0.8393, 0.9996, 0.0133], ["N", 0.6708, 0.1624, 0.0145], ["N", 0.8335, 0.4976, 0.0139], ["N", 0.0062, 0.831, 0.0133], ["N", 0.0049, 0.3364, 0.012], ["Ga", 0.166, 0.6658, 0.0547], ["Ga", 0.3331, 0.9989, 0.0549], ["Ga", 0.166, 0.167, 0.0539], ["Ga", 0.3328, 0.4986, 0.0551], ["Ga", 0.5009, 0.8332, 0.0554], ["Ga", 0.4993, 0.3329, 0.0562], ["Ga", 0.6666, 0.6665, 0.0554], ["Ga", 0.8347, 0.0001, 0.0545], ["Ga", 0.6675, 0.1655, 0.0556], ["Ga", 0.8343, 0.5003, 0.0552], ["Ga", 0.0014, 0.8339, 0.0547], ["Ga", 0.0013, 0.3342, 0.0541], ["N", 0.0, 0.5, 0.0683], ["N", 0.1667, 0.8333, 0.0683], ["N", 0.0, 0.0, 0.0683], ["N", 0.1667, 0.3333, 0.0683], ["N", 0.3333, 0.6667, 0.0683], ["N", 0.3333, 0.1667, 0.0683], ["N", 0.5, 0.5, 0.0683], ["N", 0.6667, 0.8333, 0.0683], ["N", 0.5, 0.0, 0.0683], ["N", 0.6667, 0.3333, 0.0683], ["N", 0.8333, 0.6667, 0.0683], ["N", 0.8333, 0.1667, 0.0683], ["Ga", 0.0, 0.5, 0.1096], ["Ga", 0.1667, 0.8333, 0.1096], ["Ga", 0.0, 0.0, 0.1096], ["Ga", 0.1667, 0.3333, 0.1096], ["Ga", 0.3333, 0.6667, 0.1096], ["Ga", 0.3333, 0.1667, 0.1096], ["Ga", 0.5, 0.5, 0.1096], ["Ga", 0.6667, 0.8333, 0.1096], ["Ga", 0.5, 0.0, 0.1096], ["Ga", 0.6667, 0.3333, 0.1096], ["Ga", 0.8333, 0.6667, 0.1096], ["Ga", 0.8333, 0.1667, 0.1096], ["N", 0.1667, 0.6667, 0.1231], ["N", 0.3333, 1.0, 0.1231], ["N", 0.1667, 0.1667, 0.1231], ["N", 0.3333, 0.5, 0.1231], ["N", 0.5, 0.8333, 0.1231], ["N", 0.5, 0.3333, 0.1231], ["N", 0.6667, 0.6667, 0.1231], ["N", 0.8333, 1.0, 0.1231], ["N", 0.6667, 0.1667, 0.1231], ["N", 0.8333, 0.5, 0.1231], ["N", 0.0, 0.8333, 0.1231], ["N", 1.0, 0.3333, 0.1231], ["Ga", 0.1667, 0.6667, 0.1644], ["Ga", 0.3333, 1.0, 0.1644], ["Ga", 0.1667, 0.1667, 0.1644], ["Ga", 0.3333, 0.5, 0.1644], ["Ga", 0.5, 0.8333, 0.1644], ["Ga", 0.5, 0.3333, 0.1644], ["Ga", 0.6667, 0.6667, 0.1644], ["Ga", 0.8333, 1.0, 0.1644], ["Ga", 0.6667, 0.1667, 0.1644], ["Ga", 0.8333, 0.5, 0.1644], ["Ga", 0.0, 0.8333, 0.1644], ["Ga", 1.0, 0.3333, 0.1644], ["N", 0.0, 0.5, 0.178], ["N", 0.1667, 0.8333, 0.178], ["N", 0.0, 0.0, 0.178], ["N", 0.1667, 0.3333, 0.178], ["N", 0.3333, 0.6667, 0.178], ["N", 0.3333, 0.1667, 0.178], ["N", 0.5, 0.5, 0.178], ["N", 0.6667, 0.8333, 0.178], ["N", 0.5, 0.0, 0.178], ["N", 0.6667, 0.3333, 0.178], ["N", 0.8333, 0.6667, 0.178], ["N", 0.8333, 0.1667, 0.178], ["Ga", 0.0, 0.5, 0.2193], ["Ga", 0.1667, 0.8333, 0.2193], ["Ga", 0.0, 0.0, 0.2193], ["Ga", 0.1667, 0.3333, 0.2193], ["Ga", 0.3333, 0.6667, 0.2193], ["Ga", 0.3333, 0.1667, 0.2193], ["Ga", 0.5, 0.5, 0.2193], ["Ga", 0.6667, 0.8333, 0.2193], ["Ga", 0.5, 0.0, 0.2193], ["Ga", 0.6667, 0.3333, 0.2193], ["Ga", 0.8333, 0.6667, 0.2193], ["Ga", 0.8333, 0.1667, 0.2193], ["N", 0.1667, 0.6667, 0.2328], ["N", 0.3333, 1.0, 0.2328], ["N", 0.1667, 0.1667, 0.2328], ["N", 0.3333, 0.5, 0.2328], ["N", 0.5, 0.8333, 0.2328], ["N", 0.5, 0.3333, 0.2328], ["N", 0.6667, 0.6667, 0.2328], ["N", 0.8333, 1.0, 0.2328], ["N", 0.6667, 0.1667, 0.2328], ["N", 0.8333, 0.5, 0.2328], ["N", 0.0, 0.8333, 0.2328], ["N", 1.0, 0.3333, 0.2328], ["H", 0.3333, 1.0, 0.2543], ["H", 0.1667, 0.1667, 0.2543], ["H", 0.3333, 0.5, 0.2543], ["H", 0.5, 0.8333, 0.2543], ["H", 0.6667, 0.6667, 0.2543], ["H", 0.6667, 0.1667, 0.2543], ["H", 0.8333, 0.5, 0.2543], ["H", 0.0, 0.8333, 0.2543], ["H", 1.0, 0.3333, 0.2543], ["O", 0.1548, 0.3599, 0.6279], ["Ga", 0.378, 0.607, 0.7168], ["La", 0.3462, 0.9757, 0.8439], ["O", 0.3153, 0.7545, 0.823], ["O", 0.9342, 0.6143, 0.7656], ["O", 0.6767, 0.1619, 0.6738], ["O", 0.3806, 0.857, 0.9086], ["O", 0.5515, 0.1143, 0.8783], ["O", 0.5981, 0.0626, 0.7721], ["O", 0.2032, 0.61, 0.7702], ["O", 0.0157, 0.7559, 0.9127], ["La", 0.8275, 0.8085, 0.9257], ["O", 0.3179, 0.2999, 0.7271], ["La", 0.8075, 0.0428, 0.7737], ["O", 0.6318, 0.8189, 0.7912], ["O", 0.0659, 0.0853, 0.7033], ["O", 0.2024, 0.8069, 0.9585], ["O", 0.4337, 0.6015, 0.6803], ["O", 0.4284, 0.5672, 0.9097], ["La", 0.5592, 0.4704, 0.8828], ["Ga", 0.8565, 0.5904, 0.6933], ["O", 0.225, 0.7833, 0.6712], ["O", 0.8223, 0.6587, 0.9629], ["O", 0.4949, 0.4782, 0.6308], ["Ga", 0.355, 0.5121, 0.9446], ["La", 0.689, 0.8038, 0.838], ["O", 0.9765, 0.0257, 0.6348], ["La", 0.4426, 0.8075, 0.7718], ["O", 0.8432, 0.169, 0.961], ["La", 0.9796, 0.2619, 0.8345], ["O", 0.3596, 0.1608, 0.9633], ["O", 0.9821, 0.7826, 0.6986], ["O", 0.4429, 0.1466, 0.8096], ["La", 0.5079, 0.3833, 0.6894], ["O", 0.2934, 0.1569, 0.8588], ["O", 0.9571, 0.4777, 0.6339], ["Ga", 0.182, 0.2802, 0.7009], ["La", 0.0058, 0.2912, 0.9178], ["O", 0.1364, 0.5526, 0.9103], ["O", 0.6299, 0.2878, 0.6284], ["O", 0.2815, 0.3159, 0.6685], ["O", 0.0653, 0.0966, 0.9071], ["O", 0.7115, 0.3727, 0.7833], ["O", 0.5681, 0.2844, 0.726], ["Ga", 0.7917, 0.322, 0.648], ["O", 0.1836, 0.3679, 0.9578], ["O", 0.1906, 0.4499, 0.7142], ["O", 0.4626, 0.4012, 0.7817], ["O", 0.1706, 0.3432, 0.874], ["La", 0.1295, 0.7238, 0.7359], ["O", 0.0158, 0.9668, 0.9601], ["Ga", 0.8106, 0.8501, 0.6468], ["O", 0.9023, 0.0281, 0.8184], ["La", 0.196, 0.0108, 0.931], ["La", 0.3247, 0.6156, 0.8729], ["O", 0.862, 0.7275, 0.6343], ["O", 0.1857, 0.1731, 0.7869], ["O", 0.8394, 0.1935, 0.6282], ["La", 0.3792, 0.1701, 0.7577], ["O", 0.4799, 0.5585, 0.8472], ["O", 0.4803, 0.4706, 0.9632], ["Ga", 0.8959, 0.0757, 0.6981], ["La", 0.9167, 0.6513, 0.8532], ["Ga", 0.9047, 0.4548, 0.7845], ["O", 0.2063, 0.4373, 0.8149], ["La", 0.2237, 0.393, 0.7641], ["O", 0.7315, 0.187, 0.8277], ["O", 0.8785, 0.2819, 0.8784], ["O", 0.7632, 0.7102, 0.8786], ["O", 0.9836, 0.2488, 0.679], ["O", 0.36, 0.6675, 0.9627], ["O", 0.8608, 0.8612, 0.7527], ["O", 0.6551, 0.8408, 0.6319], ["O", 0.3781, 0.7745, 0.7189], ["O", 0.7938, 0.0885, 0.7258], ["Ga", 0.7876, 0.4875, 0.9506], ["O", 0.5262, 0.8426, 0.8625], ["Ga", 0.9999, 0.204, 0.6423], ["La", 0.6813, 0.5878, 0.7712], ["O", 0.6662, 0.454, 0.922], ["Ga", 0.7139, 0.2579, 0.863], ["Ga", 0.1785, 0.591, 0.8089], ["O", 0.9636, 0.5064, 0.9576], ["Ga", 0.3747, 0.824, 0.9458], ["O", 0.8158, 0.7052, 0.8146], ["Ga", 0.5235, 0.1332, 0.6515], ["Ga", 0.6245, 0.1968, 0.799], ["La", 0.7632, 0.282, 0.7193], ["Ga", 0.4947, 0.3251, 0.9448], ["O", 0.7439, 0.4267, 0.6754], ["O", 0.4531, 0.6051, 0.7506], ["O", 0.7914, 0.8869, 0.6855], ["La", 0.3534, 0.3252, 0.8226], ["O", 0.3949, 0.1348, 0.6743], ["La", 0.0361, 0.9146, 0.7944], ["O", 0.9935, 0.5111, 0.8208], ["O", 0.5218, 0.9825, 0.9621], ["O", 0.4729, 0.9777, 0.6299], ["La", 0.1269, 0.5491, 0.6688], ["Ga", 0.0798, 0.6532, 0.931], ["Ga", 0.221, 0.2172, 0.8864], ["O", 0.2141, 0.9241, 0.7622], ["O", 0.7124, 0.9876, 0.9118], ["Ga", 0.3467, 0.4784, 0.6461], ["O", 0.6896, 0.8448, 0.9622], ["O", 0.3309, 0.6388, 0.6332], ["La", 0.1654, 0.9655, 0.667], ["O", 0.9422, 0.3089, 0.7766], ["O", 0.2102, 0.0023, 0.6193], ["O", 0.7129, 0.421, 0.858], ["O", 0.7215, 0.6101, 0.715], ["O", 0.3713, 0.2697, 0.9128], ["Ga", 0.5602, 0.9623, 0.8914], ["La", 0.4793, 0.8345, 0.6664], ["Ga", 0.8429, 0.8064, 0.7163], ["O", 0.6478, 0.3231, 0.9657], ["O", 0.9708, 0.5229, 0.7062], ["O", 0.11, 0.8563, 0.8349], ["Ga", 0.6943, 0.005, 0.9493]]}, "structure_after_r2scan": {"lattice_angstrom": [[9.567, 5.524, 0.0], [-9.567, 5.524, 0.0], [0.0, 0.0, 47.379]], "sites_fractional": [["Ga", 0.9892, 0.4971, 0.5946], ["Ga", 0.1705, 0.8524, 0.5916], ["Ga", 0.0025, 0.0031, 0.594], ["Ga", 0.1656, 0.3414, 0.5891], ["Ga", 0.3301, 0.6659, 0.5942], ["Ga", 0.3178, 0.1485, 0.5909], ["Ga", 0.4995, 0.4971, 0.592], ["Ga", 0.6615, 0.8328, 0.5923], ["Ga", 0.4976, 0.9977, 0.591], ["Ga", 0.6561, 0.328, 0.5909], ["Ga", 0.8325, 0.6743, 0.5953], ["Ga", 0.8298, 0.1683, 0.5903], ["N", 0.1612, 0.671, 0.5826], ["N", 0.3391, 0.9997, 0.5751], ["N", 0.1622, 0.1699, 0.5787], ["N", 0.335, 0.5052, 0.5781], ["N", 0.4952, 0.8298, 0.5789], ["N", 0.4875, 0.3236, 0.5789], ["N", 0.6656, 0.6673, 0.5793], ["N", 0.8325, 0.0001, 0.5793], ["N", 0.6632, 0.1646, 0.5776], ["N", 0.8253, 0.502, 0.5805], ["N", 0.9969, 0.8362, 0.5786], ["N", 0.9959, 0.3384, 0.5775], ["Ga", 0.1659, 0.6673, 0.5389], ["Ga", 0.3345, 0.0, 0.5356], ["Ga", 0.1656, 0.1664, 0.5373], ["Ga", 0.3345, 0.5016, 0.5373], ["Ga", 0.4992, 0.8325, 0.5377], ["Ga", 0.4979, 0.3318, 0.5375], ["Ga", 0.6674, 0.6671, 0.5381], ["Ga", 0.8336, 0.9997, 0.5379], ["Ga", 0.6659, 0.166, 0.5369], ["Ga", 0.8327, 0.5013, 0.5385], ["Ga", 0.9988, 0.8335, 0.5377], ["Ga", 0.9991, 0.3344, 0.5369], ["N", 0.0, 0.5, 0.5239], ["N", 0.1667, 0.8333, 0.5239], ["N", 0.0, 0.0, 0.5239], ["N", 0.1667, 0.3333, 0.5239], ["N", 0.3333, 0.6667, 0.5239], ["N", 0.3333, 0.1667, 0.5239], ["N", 0.5, 0.5, 0.5239], ["N", 0.6667, 0.8333, 0.5239], ["N", 0.5, 0.0, 0.5239], ["N", 0.6667, 0.3333, 0.5239], ["N", 0.8333, 0.6667, 0.5239], ["N", 0.8333, 0.1667, 0.5239], ["Ga", 0.0, 0.5, 0.4826], ["Ga", 0.1667, 0.8333, 0.4826], ["Ga", 0.0, 0.0, 0.4826], ["Ga", 0.1667, 0.3333, 0.4826], ["Ga", 0.3333, 0.6667, 0.4826], ["Ga", 0.3333, 0.1667, 0.4826], ["Ga", 0.5, 0.5, 0.4826], ["Ga", 0.6667, 0.8333, 0.4826], ["Ga", 0.5, 0.0, 0.4826], ["Ga", 0.6667, 0.3333, 0.4826], ["Ga", 0.8333, 0.6667, 0.4826], ["Ga", 0.8333, 0.1667, 0.4826], ["N", 0.1667, 0.6667, 0.469], ["N", 0.3333, 1.0, 0.469], ["N", 0.1667, 0.1667, 0.469], ["N", 0.3333, 0.5, 0.469], ["N", 0.5, 0.8333, 0.469], ["N", 0.5, 0.3333, 0.469], ["N", 0.6667, 0.6667, 0.469], ["N", 0.8333, 1.0, 0.469], ["N", 0.6667, 0.1667, 0.469], ["N", 0.8333, 0.5, 0.469], ["N", 0.0, 0.8333, 0.469], ["N", 1.0, 0.3333, 0.469], ["Ga", 0.1667, 0.6667, 0.4277], ["Ga", 0.3333, 1.0, 0.4277], ["Ga", 0.1667, 0.1667, 0.4277], ["Ga", 0.3333, 0.5, 0.4277], ["Ga", 0.5, 0.8333, 0.4277], ["Ga", 0.5, 0.3333, 0.4277], ["Ga", 0.6667, 0.6667, 0.4277], ["Ga", 0.8333, 1.0, 0.4277], ["Ga", 0.6667, 0.1667, 0.4277], ["Ga", 0.8333, 0.5, 0.4277], ["Ga", 0.0, 0.8333, 0.4277], ["Ga", 1.0, 0.3333, 0.4277], ["N", 0.0, 0.5, 0.4142], ["N", 0.1667, 0.8333, 0.4142], ["N", 0.0, 0.0, 0.4142], ["N", 0.1667, 0.3333, 0.4142], ["N", 0.3333, 0.6667, 0.4142], ["N", 0.3333, 0.1667, 0.4142], ["N", 0.5, 0.5, 0.4142], ["N", 0.6667, 0.8333, 0.4142], ["N", 0.5, 0.0, 0.4142], ["N", 0.6667, 0.3333, 0.4142], ["N", 0.8333, 0.6667, 0.4142], ["N", 0.8333, 0.1667, 0.4142], ["Ga", 0.0, 0.5, 0.3729], ["Ga", 0.1667, 0.8333, 0.3729], ["Ga", 0.0, 0.0, 0.3729], ["Ga", 0.1667, 0.3333, 0.3729], ["Ga", 0.3333, 0.6667, 0.3729], ["Ga", 0.3333, 0.1667, 0.3729], ["Ga", 0.5, 0.5, 0.3729], ["Ga", 0.6667, 0.8333, 0.3729], ["Ga", 0.5, 0.0, 0.3729], ["Ga", 0.6667, 0.3333, 0.3729], ["Ga", 0.8333, 0.6667, 0.3729], ["Ga", 0.8333, 0.1667, 0.3729], ["N", 0.1667, 0.6667, 0.3594], ["N", 0.3333, 1.0, 0.3594], ["N", 0.1667, 0.1667, 0.3594], ["N", 0.3333, 0.5, 0.3594], ["N", 0.5, 0.8333, 0.3594], ["N", 0.5, 0.3333, 0.3594], ["N", 0.6667, 0.6667, 0.3594], ["N", 0.8333, 1.0, 0.3594], ["N", 0.6667, 0.1667, 0.3594], ["N", 0.8333, 0.5, 0.3594], ["N", 0.0, 0.8333, 0.3594], ["N", 1.0, 0.3333, 0.3594], ["H", 0.3333, 1.0, 0.3379], ["H", 0.1667, 0.1667, 0.3379], ["H", 0.3333, 0.5, 0.3379], ["H", 0.5, 0.8333, 0.3379], ["H", 0.6667, 0.6667, 0.3379], ["H", 0.6667, 0.1667, 0.3379], ["H", 0.8333, 0.5, 0.3379], ["H", 0.0, 0.8333, 0.3379], ["H", 1.0, 0.3333, 0.3379], ["Ga", 0.998, 0.5007, 0.9983], ["Ga", 0.1713, 0.8301, 0.9991], ["Ga", 0.0077, 0.9987, 0.9974], ["Ga", 0.172, 0.3383, 0.9969], ["Ga", 0.3396, 0.6663, 0.002], ["Ga", 0.3384, 0.1676, 0.0009], ["Ga", 0.5031, 0.4975, 0.0014], ["Ga", 0.6734, 0.8351, 0.9995], ["Ga", 0.5061, 0.0016, 0.0016], ["Ga", 0.6654, 0.3296, 0.0041], ["Ga", 0.8357, 0.6704, 0.0], ["Ga", 0.8423, 0.1708, 0.0003], ["N", 0.1679, 0.6629, 0.0126], ["N", 0.3354, 0.9967, 0.0134], ["N", 0.1701, 0.1705, 0.0119], ["N", 0.3362, 0.4989, 0.0138], ["N", 0.5058, 0.8342, 0.0143], ["N", 0.5004, 0.3325, 0.0158], ["N", 0.6684, 0.6675, 0.0136], ["N", 0.8425, 0.0024, 0.013], ["N", 0.6724, 0.1652, 0.0147], ["N", 0.8359, 0.5019, 0.0138], ["N", 0.0066, 0.8321, 0.0131], ["N", 0.0067, 0.3397, 0.0123], ["Ga", 0.1661, 0.666, 0.0544], ["Ga", 0.3331, 0.9992, 0.0547], ["Ga", 0.1663, 0.1674, 0.0537], ["Ga", 0.333, 0.4989, 0.0548], ["Ga", 0.5014, 0.8335, 0.0551], ["Ga", 0.4993, 0.3333, 0.056], ["Ga", 0.6669, 0.6671, 0.0547], ["Ga", 0.8351, 0.0002, 0.0542], ["Ga", 0.6676, 0.1659, 0.0555], ["Ga", 0.8347, 0.5013, 0.0549], ["Ga", 0.001, 0.8337, 0.0543], ["Ga", 0.0016, 0.3348, 0.054], ["N", 0.0, 0.5, 0.0683], ["N", 0.1667, 0.8333, 0.0683], ["N", 0.0, 0.0, 0.0683], ["N", 0.1667, 0.3333, 0.0683], ["N", 0.3333, 0.6667, 0.0683], ["N", 0.3333, 0.1667, 0.0683], ["N", 0.5, 0.5, 0.0683], ["N", 0.6667, 0.8333, 0.0683], ["N", 0.5, 0.0, 0.0683], ["N", 0.6667, 0.3333, 0.0683], ["N", 0.8333, 0.6667, 0.0683], ["N", 0.8333, 0.1667, 0.0683], ["Ga", 0.0, 0.5, 0.1096], ["Ga", 0.1667, 0.8333, 0.1096], ["Ga", 0.0, 0.0, 0.1096], ["Ga", 0.1667, 0.3333, 0.1096], ["Ga", 0.3333, 0.6667, 0.1096], ["Ga", 0.3333, 0.1667, 0.1096], ["Ga", 0.5, 0.5, 0.1096], ["Ga", 0.6667, 0.8333, 0.1096], ["Ga", 0.5, 0.0, 0.1096], ["Ga", 0.6667, 0.3333, 0.1096], ["Ga", 0.8333, 0.6667, 0.1096], ["Ga", 0.8333, 0.1667, 0.1096], ["N", 0.1667, 0.6667, 0.1231], ["N", 0.3333, 1.0, 0.1231], ["N", 0.1667, 0.1667, 0.1231], ["N", 0.3333, 0.5, 0.1231], ["N", 0.5, 0.8333, 0.1231], ["N", 0.5, 0.3333, 0.1231], ["N", 0.6667, 0.6667, 0.1231], ["N", 0.8333, 1.0, 0.1231], ["N", 0.6667, 0.1667, 0.1231], ["N", 0.8333, 0.5, 0.1231], ["N", 0.0, 0.8333, 0.1231], ["N", 1.0, 0.3333, 0.1231], ["Ga", 0.1667, 0.6667, 0.1644], ["Ga", 0.3333, 1.0, 0.1644], ["Ga", 0.1667, 0.1667, 0.1644], ["Ga", 0.3333, 0.5, 0.1644], ["Ga", 0.5, 0.8333, 0.1644], ["Ga", 0.5, 0.3333, 0.1644], ["Ga", 0.6667, 0.6667, 0.1644], ["Ga", 0.8333, 1.0, 0.1644], ["Ga", 0.6667, 0.1667, 0.1644], ["Ga", 0.8333, 0.5, 0.1644], ["Ga", 0.0, 0.8333, 0.1644], ["Ga", 1.0, 0.3333, 0.1644], ["N", 0.0, 0.5, 0.178], ["N", 0.1667, 0.8333, 0.178], ["N", 0.0, 0.0, 0.178], ["N", 0.1667, 0.3333, 0.178], ["N", 0.3333, 0.6667, 0.178], ["N", 0.3333, 0.1667, 0.178], ["N", 0.5, 0.5, 0.178], ["N", 0.6667, 0.8333, 0.178], ["N", 0.5, 0.0, 0.178], ["N", 0.6667, 0.3333, 0.178], ["N", 0.8333, 0.6667, 0.178], ["N", 0.8333, 0.1667, 0.178], ["Ga", 0.0, 0.5, 0.2193], ["Ga", 0.1667, 0.8333, 0.2193], ["Ga", 0.0, 0.0, 0.2193], ["Ga", 0.1667, 0.3333, 0.2193], ["Ga", 0.3333, 0.6667, 0.2193], ["Ga", 0.3333, 0.1667, 0.2193], ["Ga", 0.5, 0.5, 0.2193], ["Ga", 0.6667, 0.8333, 0.2193], ["Ga", 0.5, 0.0, 0.2193], ["Ga", 0.6667, 0.3333, 0.2193], ["Ga", 0.8333, 0.6667, 0.2193], ["Ga", 0.8333, 0.1667, 0.2193], ["N", 0.1667, 0.6667, 0.2328], ["N", 0.3333, 1.0, 0.2328], ["N", 0.1667, 0.1667, 0.2328], ["N", 0.3333, 0.5, 0.2328], ["N", 0.5, 0.8333, 0.2328], ["N", 0.5, 0.3333, 0.2328], ["N", 0.6667, 0.6667, 0.2328], ["N", 0.8333, 1.0, 0.2328], ["N", 0.6667, 0.1667, 0.2328], ["N", 0.8333, 0.5, 0.2328], ["N", 0.0, 0.8333, 0.2328], ["N", 1.0, 0.3333, 0.2328], ["H", 0.3333, 1.0, 0.2543], ["H", 0.1667, 0.1667, 0.2543], ["H", 0.3333, 0.5, 0.2543], ["H", 0.5, 0.8333, 0.2543], ["H", 0.6667, 0.6667, 0.2543], ["H", 0.6667, 0.1667, 0.2543], ["H", 0.8333, 0.5, 0.2543], ["H", 0.0, 0.8333, 0.2543], ["H", 1.0, 0.3333, 0.2543], ["O", 0.1574, 0.3637, 0.6277], ["Ga", 0.3998, 0.6201, 0.7152], ["La", 0.3448, 0.9961, 0.8428], ["O", 0.2914, 0.757, 0.8333], ["O", 0.9664, 0.6578, 0.7663], ["O", 0.6667, 0.1518, 0.6739], ["O", 0.3857, 0.8761, 0.9091], ["O", 0.5486, 0.1292, 0.8767], ["O", 0.6358, 0.1011, 0.7691], ["O", 0.238, 0.6519, 0.7726], ["O", 0.0254, 0.7682, 0.9121], ["La", 0.8562, 0.8467, 0.9239], ["O", 0.3272, 0.333, 0.7266], ["La", 0.8444, 0.0722, 0.7751], ["O", 0.6481, 0.8459, 0.7909], ["O", 0.0813, 0.1001, 0.7025], ["O", 0.2072, 0.8107, 0.959], ["O", 0.4636, 0.6195, 0.6795], ["O", 0.4299, 0.5818, 0.9106], ["La", 0.5639, 0.4978, 0.8845], ["Ga", 0.8576, 0.5854, 0.6972], ["O", 0.2215, 0.7846, 0.6751], ["O", 0.8243, 0.6645, 0.9612], ["O", 0.5007, 0.4855, 0.63], ["Ga", 0.3553, 0.5144, 0.9445], ["La", 0.7054, 0.8353, 0.8385], ["O", 0.9791, 0.0308, 0.6347], ["La", 0.4773, 0.8433, 0.7663], ["O", 0.8469, 0.1802, 0.9614], ["La", 0.9762, 0.2873, 0.8379], ["O", 0.3678, 0.1636, 0.9632], ["O", 0.9788, 0.7809, 0.6987], ["O", 0.4483, 0.158, 0.806], ["La", 0.5132, 0.3882, 0.6889], ["O", 0.2938, 0.1745, 0.8585], ["O", 0.9531, 0.4746, 0.6338], ["Ga", 0.1878, 0.2986, 0.7004], ["La", 0.0008, 0.3207, 0.9191], ["O", 0.143, 0.5678, 0.9114], ["O", 0.6321, 0.2899, 0.629], ["O", 0.2904, 0.3376, 0.6686], ["O", 0.0626, 0.0681, 0.9052], ["O", 0.7219, 0.3966, 0.778], ["O", 0.5514, 0.2729, 0.725], ["Ga", 0.7896, 0.3175, 0.65], ["O", 0.182, 0.3753, 0.958], ["O", 0.2069, 0.4807, 0.7124], ["O", 0.4537, 0.417, 0.7829], ["O", 0.1499, 0.3387, 0.8777], ["La", 0.1521, 0.735, 0.733], ["O", 0.0356, 0.9754, 0.9604], ["Ga", 0.8142, 0.8554, 0.6466], ["O", 0.8928, 0.0592, 0.8228], ["La", 0.2151, 0.0156, 0.9296], ["La", 0.3293, 0.6373, 0.873], ["O", 0.8645, 0.734, 0.633], ["O", 0.1627, 0.1872, 0.7817], ["O", 0.8404, 0.1931, 0.6291], ["La", 0.3673, 0.1866, 0.7574], ["O", 0.4702, 0.5637, 0.848], ["O", 0.4803, 0.4707, 0.9626], ["Ga", 0.907, 0.0824, 0.6989], ["La", 0.9194, 0.6685, 0.852], ["Ga", 0.9151, 0.4842, 0.7822], ["O", 0.2024, 0.4539, 0.8162], ["La", 0.2239, 0.416, 0.7642], ["O", 0.7366, 0.2238, 0.8271], ["O", 0.8727, 0.3164, 0.8798], ["O", 0.7706, 0.7312, 0.8789], ["O", 0.9916, 0.2574, 0.6795], ["O", 0.3657, 0.6725, 0.9628], ["O", 0.8591, 0.8695, 0.7514], ["O", 0.6581, 0.8444, 0.6315], ["O", 0.411, 0.7963, 0.7168], ["O", 0.8026, 0.0915, 0.7263], ["Ga", 0.7864, 0.492, 0.9493], ["O", 0.5372, 0.8596, 0.8633], ["Ga", 0.0049, 0.2103, 0.6427], ["La", 0.6695, 0.6068, 0.7718], ["O", 0.6642, 0.4362, 0.9201], ["Ga", 0.7073, 0.2835, 0.8627], ["Ga", 0.1847, 0.6141, 0.8101], ["O", 0.9642, 0.5102, 0.9571], ["Ga", 0.3797, 0.8273, 0.9456], ["O", 0.8161, 0.7192, 0.8136], ["Ga", 0.5192, 0.1343, 0.6515], ["Ga", 0.635, 0.2234, 0.7965], ["La", 0.7527, 0.2742, 0.7249], ["Ga", 0.4971, 0.326, 0.9438], ["O", 0.7506, 0.4261, 0.677], ["O", 0.4773, 0.6313, 0.7494], ["O", 0.7999, 0.8948, 0.6851], ["La", 0.3445, 0.3432, 0.8237], ["O", 0.3877, 0.1419, 0.6721], ["La", 0.0357, 0.894, 0.7886], ["O", 0.9938, 0.5298, 0.8189], ["O", 0.5238, 0.9875, 0.9623], ["O", 0.4673, 0.978, 0.6297], ["La", 0.1224, 0.5523, 0.6689], ["Ga", 0.0819, 0.6648, 0.9319], ["Ga", 0.211, 0.2172, 0.8873], ["O", 0.2255, 0.9376, 0.7578], ["O", 0.7207, 0.0182, 0.9111], ["Ga", 0.3608, 0.4966, 0.6465], ["O", 0.7003, 0.8603, 0.961], ["O", 0.3319, 0.645, 0.6338], ["La", 0.1624, 0.9654, 0.6673], ["O", 0.9561, 0.3444, 0.7706], ["O", 0.2047, 0.9995, 0.6189], ["O", 0.7056, 0.4445, 0.8561], ["O", 0.7199, 0.6085, 0.7164], ["O", 0.3643, 0.278, 0.9133], ["Ga", 0.5641, 0.9829, 0.8911], ["La", 0.4954, 0.8489, 0.667], ["Ga", 0.8397, 0.8052, 0.7159], ["O", 0.6517, 0.3313, 0.9662], ["O", 0.9731, 0.523, 0.71], ["O", 0.1087, 0.8737, 0.8322], ["Ga", 0.6979, 0.0181, 0.9489]]}, "definitions": "The barrier for holes is the channel's valence edge less the insulator's, and that for electrons is the insulator's conduction edge less the channel's. By our own rule, the glass's valence edge passes over one filled level for every 20 anions, which in oxides usually puts it 0.2 to 0.7 eV under the highest, and with nitrogen can put it further. Its conduction edge passes over up to as many empty levels that are spread over fewer than ten atoms.", "run_times": ["r²SCAN and HSE06 on the channel's crystal (4 atoms): 11 s on 16 vCPUs (Intel Xeon).", "melt, quench and vibrations of the glass with PET-MAD, 6 runs (105 atoms): 1,977 to 2,139 s each on 4 vCPUs (AMD EPYC).", "r²SCAN relaxation of the glass in the DFT code, 6 runs (105 atoms): 121 to 1,697 s each on 16 vCPUs (AMD EPYC).", "levels of the glass in the DFT code, once with HSE06 and twice with dielectric-dependent PBE0, 6 runs (105 atoms): 342 to 593 s each on 16 vCPUs (AMD EPYC, Intel Xeon).", "melt and quench of the insulator on the channel with PET-MAD, 10 runs (287 atoms): 751 to 4,426 s each on 16 vCPUs (AMD EPYC, Intel Xeon).", "r²SCAN relaxation of the stack in the DFT code, 10 runs (377 atoms): 345 to 1,064 s each on 16 vCPUs (AMD EPYC, Intel Xeon)."]}